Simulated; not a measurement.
{"formula": "TlInSe2", "space_group": "I4/mcm", "property": "Seebeck coefficient against doping and temperature", "of": {"carriers": "holes"}, "method": {"name": "Boltzmann equation at a constant relaxation time, on r²SCAN's bands with spin–orbit coupling and without rVV10", "program": "The DFT code and BoltzTraP2 26.3.1", "known_error": "In our tests on 18 doped crystals with gaps under 1 eV in r²SCAN, it missed 76 measured coefficients by 24 μV/K in the median, and nine in ten by under 100."}, "notes": ["BoltzTraP2 interpolated the bands from 82 k-points that symmetry leaves distinct, and misses further points near the edges by about 1 meV.", "Each mass is that of one parabolic band with as many holes and the same conductivity or Seebeck coefficient. Those are of the holes alone, and count the undoped crystal's own among them.", "The values without an axis are for grains of all orientations side by side.", "While one sign of carrier conducts, the coefficient depends on how the relaxation time changes with energy, and not on its length. The second set of values has scattering in proportion to the density of states, which in doped crystals missed measurements by more, nearly always falling short, and sometimes had the wrong sign.", "The highest power factor is sought among the dopings of 10¹⁷ to 10²¹ per cm³ that give the coefficient the carriers' own sign, and leave the Fermi level within 0.5 eV of the gap.", "Doping only moves the Fermi level in the static crystal's bands, which is crude at 10²¹ per cm³. Phonon drag and polarons are left out, and whether the crystal can be so doped or so heated isn't calculated.", "The remaining notes are on the crystal's structure and ground state.", "Without spin–orbit coupling, a narrow gap in r²SCAN+rVV10 of a compound of Sb, Te, Hg or Tl can be too wide as well as too narrow.", "With spin–orbit coupling a gap in r²SCAN+rVV10 is usually too narrow, so it needn't be nearer the real one than the gap without."], "caution": "Some of these results are doubtful; see the notes after them.", "structure": {"cell": {"a": 8.06, "c": 6.858}, "sites": [["Tl", "4a", 0, 0, 0.25], ["In", "4b", 0, 0.5, 0.25], ["Se", "8h", 0.1736, 0.6736, 0]], "relaxed_in": "r²SCAN+rVV10", "starting_structure": "a measured one from the Crystallography Open Database"}, "values": {"net_doping_per_cm3": [1e+18, 1e+19, 1e+20, 1e+21], "seebeck_coefficient_microvolt_per_K": {"300 K": [422, 230, 76, null], "600 K": [509, 314, 135, 35], "900 K": [340, 362, 178, 52]}, "seebeck_coefficient_with_scattering_by_density_of_states_microvolt_per_K": {"300 K": [374, 186, 47, null], "600 K": [459, 265, 92, -6], "900 K": [276, 308, 127, -5]}, "seebeck_coefficient_by_axis_microvolt_per_K": {"a": {"300 K": [421, 228, 74, null], "600 K": [506, 311, 132, 28], "900 K": [406, 358, 173, 41]}, "c": {"300 K": [435, 243, 89, null], "600 K": [528, 336, 157, 59], "900 K": [41, 383, 209, 87]}}, "conductivity_over_relaxation_time_1e18_per_ohm_m_s": {"300 K": [0.058, 0.57, 5.3, null], "600 K": [0.054, 0.54, 5.0, 31], "900 K": [0.072, 0.5, 4.7, 30]}, "conductivity_over_relaxation_time_by_axis_1e18_per_ohm_m_s": {"a": {"300 K": [0.078, 0.77, 7.0, null], "600 K": [0.072, 0.71, 6.6, 37], "900 K": [0.089, 0.65, 6.0, 35]}, "c": {"300 K": [0.017, 0.17, 1.9, null], "600 K": [0.018, 0.18, 1.9, 21], "900 K": [0.039, 0.19, 1.9, 20]}}, "undoped_seebeck_coefficient_microvolt_per_K": {"600 K": -20, "900 K": -41}, "undoped_seebeck_coefficient_with_scattering_by_density_of_states_microvolt_per_K": {"600 K": -106, "900 K": -81}, "undoped_seebeck_coefficient_by_axis_microvolt_per_K": {"a": {"600 K": 156, "900 K": 106}, "c": {"600 K": -495, "900 K": -384}}, "undoped_conductivity_over_relaxation_time_1e18_per_ohm_m_s": {"600 K": 0.0028, "900 K": 0.054}, "undoped_conductivity_over_relaxation_time_by_axis_1e18_per_ohm_m_s": {"a": {"600 K": 0.0031, "900 K": 0.056}, "c": {"600 K": 0.0023, "900 K": 0.048}}, "undoped_carriers_of_each_sign_per_cm3": {"600 K": 2.5e+16, "900 K": 5e+17}, "fermi_level_below_the_valence_band_top_eV": {"300 K": [-0.06, 0.0, 0.13, null], "600 K": [-0.18, -0.06, 0.11, 0.49], "900 K": [-0.31, -0.14, 0.07, 0.47]}, "conductivity_mass_in_electron_masses": {"300 K": [0.49, 0.49, 0.53, null], "600 K": [0.52, 0.53, 0.56, 0.9], "900 K": [0.57, 0.57, 0.6, 0.95]}, "seebeck_mass_in_electron_masses": {"300 K": [0.58, 0.57, 0.57, null], "600 K": [0.57, 0.57, 0.57, 0.58], "900 K": [0.57, 0.57, 0.57, 0.58]}, "highest_power_factor_over_relaxation_time_1e10_W_per_m_K2_s": {"300 K": 3.7, "600 K": 9.2, "900 K": 15}, "doping_at_that_power_factor_per_cm3": {"300 K": 3e+19, "600 K": 8e+19, "900 K": 1e+20}, "seebeck_coefficient_at_that_power_factor_microvolt_per_K": {"300 K": 138, "600 K": 148, "900 K": 154}, "gap_of_these_bands_eV": 0.73}, "ground_state": {"method": "r²SCAN+rVV10", "program": "dft", "energy_above_hull_meV_per_atom": 0, "magnetic_order": "none"}, "notes_on_the_results": {"notes": ["The undoped crystal's own electrons and holes change the coefficient by 10 μV/K or more up to 10¹⁸ per cm³ at 900 K, and the second set's often at heavier doping and lower temperature too. Those values hang on the gap, and on giving electrons and holes the same relaxation time. r²SCAN usually makes a gap too narrow. HSE06 gives these bands a gap of 0.89 eV.", "The bands have a gap of 0.73 eV, against a gap of 0.95 eV without spin–orbit coupling.", "Within 0.3 eV of their top, the valence bands have maxima at the zone-boundary point k = (1, 0, 0) (one valley). Here k is in the reciprocal axes of the conventional cell. Valleys with a barrier of under 15 meV between them count as one.", "The undoped values hang on the gap, and the coefficient above all on the assumption that electrons and holes have the same relaxation time. At 600 K they hold only for a perfect crystal, since a real one's defects can outnumber so few carriers. At 300 K the gap is too wide for the sums to give them.", "A null Seebeck coefficient at one doping is where the Fermi level would lie over 0.5 eV beyond the gap, which wasn't calculated."]}, "run_times": {"this_property": ["r²SCAN single point, 2 runs (8 atoms): 4 s (45 k-points) and 6 s (192 k-points) on 4 vCPUs (AMD EPYC).", "r²SCAN single point with band energies, 2 runs (8 atoms, 5×5×5 k-mesh): 4 s (bands at 3 k-points) and 15 s (bands at 59 k-points) on 4 vCPUs (AMD EPYC).", "r²SCAN+SOC single point with band energies, 3 runs (8 atoms, 5×5×5 k-mesh): from 8 s (bands at 27 k-points) to 14 s (bands at 48 k-points) on 16 vCPUs (AMD EPYC), summing to 35 s.", "BoltzTraP2, band interpolation and Boltzmann transport (8 atoms, 5 bands, 82 irreducible k-points): 4 s on 4 vCPUs (AMD EPYC).", "BoltzTraP2, band interpolation and search for valleys (8 atoms, 5 bands, 82 irreducible k-points): 2 s on 4 vCPUs (AMD EPYC).", "Together these used 12 vCPU-minutes."]}}